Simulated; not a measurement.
{"series": "Responses to fields and strains: HfO2 with n Sr on cation sites and n anion vacancies, in a cell of 32 formula units, as a (111) film at +2% strain", "what_changes": "the number n", "about": "These values are gathered from the members' own records, and the series may have further members that aren't given here. A pair of members is compared in the methods that have both. The methods disagree on it if two put it in opposite orders, each by more than any stated margin, and it's otherwise too close to tell if one is within that margin. Signs are counted likewise. A percentage is null where the mean size is within the margin. Agreement between methods doesn't show that they're right.", "quantities": [{"quantity": "the polar phase's static permittivity normal to the film", "methods_and_checks": ["DFT, for one domain at 0 K, from structures that the learned potential PET-MAD proposed. Each functional has its own relaxations. Against measurements, the static permittivity of stress-free cells in r²SCAN+rVV10 had errors of −31 to +145% (8 values) in HfO2 and its alloys and −11 to +27% (6 values) in ZrO2 and its alloys."], "members": [{"member": "n = 0 (Hf32O64)", "r²SCAN+rVV10": 21.5, "r²SCAN": 22.3, "PBEsol": 22.9, "LDA": 21.6}, {"member": "n = 1 (Hf31SrO63)", "r²SCAN+rVV10": 21.8, "r²SCAN": 22.7, "PBEsol": 23.3, "LDA": 22.1}, {"member": "n = 2 (Hf30Sr2O62)", "note": "In every method the polar cell lies 26 to 29% of the way from the pure phase to the tetragonal phase, so its piezoelectric constants can be far from an undistorted one's.", "r²SCAN+rVV10": 26.1, "r²SCAN": 27.3, "PBEsol": 27.6, "LDA": 25.1}], "agreement": {"margin": 0.3, "all methods": {"on_each_member's_sign": {"agree": 3, "disagree": 0}, "on_each_pair's_order": {"agree": 2, "disagree": 0, "too_close_to_tell": 1}}, "r²SCAN against r²SCAN+rVV10": {"on_each_member's_sign": {"agree": 3, "disagree": 0}, "on_each_pair's_order": {"agree": 2, "disagree": 0, "too_close_to_tell": 1}, "mean_difference": 0.967, "mean_absolute_difference_as_percent_of_the_mean_size": 4.2, "mean_absolute_difference_in_changes_between_members_as_percent_of_their_mean_size": 8.7}, "PBEsol against r²SCAN+rVV10": {"on_each_member's_sign": {"agree": 3, "disagree": 0}, "on_each_pair's_order": {"agree": 2, "disagree": 0, "too_close_to_tell": 1}, "mean_difference": 1.47, "mean_absolute_difference_as_percent_of_the_mean_size": 6.3, "mean_absolute_difference_in_changes_between_members_as_percent_of_their_mean_size": 2.2}, "LDA against r²SCAN+rVV10": {"on_each_member's_sign": {"agree": 3, "disagree": 0}, "on_each_pair's_order": {"agree": 2, "disagree": 0, "too_close_to_tell": 1}, "mean_difference": -0.2, "mean_absolute_difference_as_percent_of_the_mean_size": 2.0, "mean_absolute_difference_in_changes_between_members_as_percent_of_their_mean_size": 28.3}}}, {"quantity": "the polar phase's e33, in C/m²", "methods_and_checks": ["DFT, for one domain at 0 K, from structures that the learned potential PET-MAD proposed. Each functional has its own relaxations. Signs are for an axis along the polarisation, as counted from the fluorite structure. This quantity wasn't checked against measurements in HfO2 or ZrO2."], "members": [{"member": "n = 0 (Hf32O64)", "r²SCAN+rVV10": -1.41, "r²SCAN": -1.45, "PBEsol": -1.36, "LDA": -1.36}, {"member": "n = 1 (Hf31SrO63)", "r²SCAN+rVV10": -1.37, "r²SCAN": -1.47, "PBEsol": -1.3, "LDA": -1.28}, {"member": "n = 2 (Hf30Sr2O62)", "note": "In every method the polar cell lies 26 to 29% of the way from the pure phase to the tetragonal phase, so its piezoelectric constants can be far from an undistorted one's.", "r²SCAN": -1.53, "PBEsol": -1.38, "LDA": -1.01}]}, {"quantity": "the polar phase's d33 with its plane clamped, in pm/V", "methods_and_checks": ["DFT, for one domain at 0 K, from structures that the learned potential PET-MAD proposed. Each functional has its own relaxations. Signs are for an axis along the polarisation, as counted from the fluorite structure. This quantity wasn't checked against measurements in HfO2 or ZrO2."], "members": [{"member": "n = 0 (Hf32O64)", "r²SCAN+rVV10": -1.06, "r²SCAN": -1.33, "PBEsol": -0.92, "LDA": -0.6}, {"member": "n = 1 (Hf31SrO63)", "r²SCAN+rVV10": -1.23, "r²SCAN": -1.79, "PBEsol": -1.06, "LDA": -0.46}, {"member": "n = 2 (Hf30Sr2O62)", "note": "In every method the polar cell lies 26 to 29% of the way from the pure phase to the tetragonal phase, so its piezoelectric constants can be far from an undistorted one's.", "r²SCAN": 2.43, "PBEsol": 2.27, "LDA": 1.75}]}, {"quantity": "the monoclinic phase's static permittivity normal to the film, with its long axis (when stress-free) at about 55° to the film's normal, its twofold axis at about 55° to the film's normal and the normal within its obtuse angle", "methods_and_checks": ["DFT, for one domain at 0 K, from structures that the learned potential PET-MAD proposed. Each functional has its own relaxations. Against measurements, the static permittivity of stress-free cells in r²SCAN+rVV10 had errors of −31 to +145% (8 values) in HfO2 and its alloys and −11 to +27% (6 values) in ZrO2 and its alloys."], "members": [{"member": "n = 0 (Hf32O64)", "r²SCAN+rVV10": 19.2, "r²SCAN": 19.6, "PBEsol": 20.1, "LDA": 19.2}, {"member": "n = 1 (Hf31SrO63)", "r²SCAN+rVV10": 19.5, "r²SCAN": 19.9, "PBEsol": 20.4, "LDA": 19.4}, {"member": "n = 2 (Hf30Sr2O62)", "r²SCAN+rVV10": 21.2, "r²SCAN": 20.4, "PBEsol": 25.6, "LDA": 19.8}], "agreement": {"margin": 0.2, "all methods": {"on_each_member's_sign": {"agree": 3, "disagree": 0}, "on_each_pair's_order": {"agree": 2, "disagree": 0, "too_close_to_tell": 1}}, "r²SCAN against r²SCAN+rVV10": {"on_each_member's_sign": {"agree": 3, "disagree": 0}, "on_each_pair's_order": {"agree": 3, "disagree": 0}, "mean_difference": 0.0, "mean_absolute_difference_as_percent_of_the_mean_size": 2.7, "mean_absolute_difference_in_changes_between_members_as_percent_of_their_mean_size": 60.0}, "PBEsol against r²SCAN+rVV10": {"on_each_member's_sign": {"agree": 3, "disagree": 0}, "on_each_pair's_order": {"agree": 3, "disagree": 0}, "mean_difference": 2.07, "mean_absolute_difference_as_percent_of_the_mean_size": 10.4, "mean_absolute_difference_in_changes_between_members_as_percent_of_their_mean_size": 175.0}, "LDA against r²SCAN+rVV10": {"on_each_member's_sign": {"agree": 3, "disagree": 0}, "on_each_pair's_order": {"agree": 2, "disagree": 0, "too_close_to_tell": 1}, "mean_difference": -0.5, "mean_absolute_difference_as_percent_of_the_mean_size": 2.5, "mean_absolute_difference_in_changes_between_members_as_percent_of_their_mean_size": 70.0}}}, {"quantity": "the tetragonal phase's static permittivity normal to the film, with its fourfold axis at about 55° to the film's normal", "methods_and_checks": ["DFT, for one domain at 0 K, from structures that the learned potential PET-MAD proposed. Each functional has its own relaxations. Against measurements, the static permittivity of stress-free cells in r²SCAN+rVV10 had errors of −31 to +145% (8 values) in HfO2 and its alloys and −11 to +27% (6 values) in ZrO2 and its alloys."], "members": [{"member": "n = 1 (Hf31SrO63)", "note": "In every method the tetragonal cell has distorted with the cell's own period, and only 29 to 33% of the Hf and Zr that could have eight bonds keep them. That can halve its permittivity.", "r²SCAN+rVV10": 26.5, "r²SCAN": 31.8, "PBEsol": 27.2, "LDA": 24.9}, {"member": "n = 2 (Hf30Sr2O62)", "note": "In every method the tetragonal cell has distorted with the cell's own period, and only 18 to 27% of the Hf and Zr that could have eight bonds keep them. That can halve its permittivity.", "r²SCAN+rVV10": 22.7, "r²SCAN": 23.4, "PBEsol": 24.2, "LDA": 22.5}], "agreement": {"margin": 0.2, "all methods": {"on_each_member's_sign": {"agree": 2, "disagree": 0}, "on_each_pair's_order": {"agree": 1, "disagree": 0}}, "r²SCAN against r²SCAN+rVV10": {"on_each_member's_sign": {"agree": 2, "disagree": 0}, "on_each_pair's_order": {"agree": 1, "disagree": 0}, "mean_difference": 3.0, "mean_absolute_difference_as_percent_of_the_mean_size": 12.2, "mean_absolute_difference_in_changes_between_members_as_percent_of_their_mean_size": 121.1}, "PBEsol against r²SCAN+rVV10": {"on_each_member's_sign": {"agree": 2, "disagree": 0}, "on_each_pair's_order": {"agree": 1, "disagree": 0}, "mean_difference": 1.1, "mean_absolute_difference_as_percent_of_the_mean_size": 4.5, "mean_absolute_difference_in_changes_between_members_as_percent_of_their_mean_size": 21.1}, "LDA against r²SCAN+rVV10": {"on_each_member's_sign": {"agree": 2, "disagree": 0}, "on_each_pair's_order": {"agree": 1, "disagree": 0}, "mean_difference": -0.9, "mean_absolute_difference_as_percent_of_the_mean_size": 3.7, "mean_absolute_difference_in_changes_between_members_as_percent_of_their_mean_size": 36.8}}}]}